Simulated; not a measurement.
{"fragment": "MoCl4", "formula": "MoCl4", "covered_by": "Zn*, 16 in the cell, or 14.3 a nm²", "face": "Mo(110)", "about": "Part of a network of reactions for the thermal atomic layer deposition of Mo on itself. The slab was cut from the crystal at rev-vdW-DF2's lattice (a = 3.149 Å), and is 6.7 Å thick, with its lowest 50% of atoms held. In rev-vdW-DF2's tests of this slab with Cl, CO and an adatom, a finer k-mesh than the energies' moved an energy of adsorption by up to 0.03 eV (1.5%), a wider cell (where the site was the same) by 0.02 eV (0.8%), and more held layers by 0.02 eV (0.9%), where the percentages are of those energies' mean size. ", "method": "Plane-wave PAW DFT in our DFT code. rev-vdW-DF2 made the structures and vibrations, from starts that learned potentials proposed, and r²SCAN+rVV10, optB88-vdW and RPBE are single points on those structures. optB88-vdW is close kin to rev-vdW-DF2, so their agreement shows little. RPBE has no dispersion, so it binds large fragments too weakly, to the slab and to each other. A star marks what is adsorbed. Energies are electronic, with no zero-point energy unless they say so. PET-MAD ran with D3 dispersion. The slab is Mo64, with its lowest 32 atoms held, in a cell of 1.12 nm² by 25 Å, with a dipole correction. Its k-mesh is 2×2 shifted for structures and 3×3 for energies, which are extrapolated from a Gaussian smearing of 0.2 eV. Each energy had a search for lower electronic states. rev-vdW-DF2's also tested for a magnet, and the other methods have spin only where it found one. In a bond or a structure the slab's atoms are marked (s) and the layer's (l), and z is from the slab's highest atom under the layer alone. Atoms count as bonded within 1.22 times the sum of their covalent radii plus 0.1 Å, and hollows of different stacking aren't told apart. Wavenumbers are with the slab held still, so by the reduced mass the stretch of a bond to one of its atoms is too low, by up to about half where that atom is much the lighter. The layer is held still too, so the stretch of a heavy atom's bond to one of its light atoms can be several times too low. The layer serves as the surface. Its atoms stay near their places in the lowest arrangement found in which all touch the slab, and none of the slab's moves by over about 1.8 Å. Each energy is taken against that layer alone. Whatever the equation names is added to the whole layer. Whether such a layer would form, or last at a process's temperature, isn't tested here.", "the_layer_alone_in_rev-vdW-DF2": {"copies_by_their_bonds": {"Zn to 4 Mo": 16}, "contacts_of_bonding_length_between_copies": {"Zn–Zn": 32}}, "known_errors": ["Against 9 binding energies of H, O and small molecules on Ru, Rh and Ir, derived from measurements, the mean absolute error was 0.33 eV (29% of the mean size) in rev-vdW-DF2, 0.49 (43%) in r²SCAN+rVV10, 0.33 (29%) in optB88-vdW and 0.29 (25%) in RPBE. In rev-vdW-DF2, all of them were too strong. RPBE's error is mostly that of NH₃ and two alkanes, which it binds too weakly or not at all. In rev-vdW-DF2, 7 differences between them of over 0.2 eV (0.61 on average) were 25% off, and 100% had the right sign. So rev-vdW-DF2 missed our pass mark (0.2 eV and 25%, with differences under 50% off and 85% right in sign). Trends between faces are barely tested. No measured case had a halogen, a precursor or a large ligand, or was on Mo or a compound.", "In all 26 whole reactions that were checked against tabulated enthalpies (of metal halides, carbonyls and RuO₄), all four methods put the way from the gaseous precursor to the film too far uphill, by a mean 1.6 to 1.9 eV a molecule (47% to 57% of the mean size). Their spread doesn't show this error, and how it's shared among the steps is unknown.", "That check is of clean faces. Among spectators only two values were checked, water's binding among O on Ru and CO's barrier to burning among O on Rh (with 0.44 of a layer, against the measured 0.5), and the mean absolute error was 0.18 eV (20% of the mean size) in rev-vdW-DF2, 0.33 (37%) in r²SCAN+rVV10, 0.18 (21%) in optB88-vdW and 0.27 (30%) in RPBE. These are too few for a pass.", "A lower arrangement may exist. A fragment that is no step's reactant has seldom had such a start.", "Of 161 random states and tops on covered faces, a search twice as long from another seed found one lower by over 0.1 eV for 29 (18%), by 1.12 eV at most, and only a higher one for 25. It found one for 1 of the 2 that had none.", "In 14 random cases with no spin in the narrower cells, VASP's r²SCAN+rVV10 gave the saddles' heights over their two ends within 0.008 eV of this program's on average (1.0% of their mean size), and 0.04 eV at worst."], "search": "The learned potential PET-MAD relaxed 112 starts, and then 96 changes to the lowest. The starts brought the free molecule down onto the layer, and as that could bond its centre to the surface, 72 more were docked. Another learned potential relaxed the lowest again, with more starts. DFT relaxed 5 of the proposed structures.", "reaction": "MoCl4(g) → MoCl4*", "its_energy_eV": {"covered": {"rev-vdW-DF2": -2.1, "r²SCAN+rVV10": -2.86, "optB88-vdW": -2.24, "RPBE": -0.58, "range": "2.28 eV, 117% of their mean size (0.76 eV without RPBE)", "signs": "agree"}, "clean": {"rev-vdW-DF2": -5.74, "r²SCAN+rVV10": -5.91, "optB88-vdW": -5.64, "RPBE": -3.59}}, "rise_from_the_clean_face_eV": {"rev-vdW-DF2": 3.64, "r²SCAN+rVV10": 3.05, "optB88-vdW": 3.4, "RPBE": 3.01, "range": "0.63 eV, 19% of their mean size (0.59 eV without RPBE)", "signs": "agree"}, "in_rev-vdW-DF2": {"bonded": "Mo to 1 Zn; Cl to 1 Zn (×4)", "bonded_on_the_clean_face": "Mo to 4 Mo; Cl to 1 Mo (×2); Cl to 3 Mo (×2)", "bonds_to_the_slab_Å": {"Mo1–Zn(l)": [2.54], "Cl2–Zn(l)": [2.44], "Cl3–Zn(l)": [2.44], "Cl4–Zn(l)": [2.44], "Cl5–Zn(l)": [2.44]}, "own_bonds_Å": {"Mo1–Cl2": 2.44, "Mo1–Cl3": 2.44, "Mo1–Cl4": 2.44, "Mo1–Cl5": 2.44}, "bader_charge_e": -1.2, "bader_charges_e": {"Mo1": 1.16, "Cl2": -0.59, "Cl3": -0.59, "Cl4": -0.59, "Cl5": -0.59}, "work_function_eV": {"the_layer_alone": 4.59, "with_it": 5.01}, "moment_of_the_cell_μB": 2.84, "wavenumbers_cm-1": "29 29 37 108 120 126 138 147 152 154 172 239 247 273 275", "structure_Å": "Mo1 0.00 0.00 4.61; Cl2 -2.41 -0.39 4.65; Cl3 -0.45 2.40 4.65; Cl4 2.41 0.39 4.65; Cl5 0.45 -2.40 4.65; Zn(l) 0.00 0.00 2.07; Zn(l) -2.71 -0.03 2.25; Zn(l) -0.88 2.56 2.25; Zn(l) 2.70 0.03 2.25; Zn(l) 0.87 -2.56 2.25"}, "doubts": ["Some of these results are doubtful; see the notes after them."], "notes_on_the_results": {"doubts": ["In rev-vdW-DF2 4 of 5 starts of MoCl4* on the clean face didn't stay as they were. The lowest of those became MoCl2* + 2 Cl*, 0.98 eV below the given state, which may be short-lived.", "On PET-MAD 63 of 64 starts of MoCl4* on the clean face broke up, so it may split as it lands. Its state is only the lowest that stayed whole."]}, "run_times": ["a search for a fragment's layers with the learned potential PET-MAD (89 atoms): 1,170 s on 16 vCPUs (AMD EPYC).", "anneals by molecular dynamics, and relaxations with a learned potential, and not DFT (80 atoms): 114 s on one shared H100.", "relaxations with a learned potential, and not DFT, 2 runs (80 to 85 atoms): 1 to 24 s each on one shared H100.", "rev-vdW-DF2 relaxation of a slab in our DFT code, 6 runs (80 to 85 atoms): 41 to 669 s each on 16 vCPUs (AMD EPYC, Intel Xeon).", "rev-vdW-DF2 single point on a slab in our DFT code, with a search for lower electronic states, 4 runs (80 to 85 atoms): 25 to 469 s each on 16 vCPUs (AMD EPYC, Intel Xeon).", "a search for a fragment's poses with the learned potential PET-MAD (85 atoms): 603 s on 16 vCPUs (AMD EPYC).", "r²SCAN+rVV10 single point on a slab in our DFT code, with a search for lower electronic states, 2 runs (80 to 85 atoms): 216 to 1,638 s each on 16 vCPUs (AMD EPYC, Intel Xeon).", "optB88-vdW single point on a slab in our DFT code, with a search for lower electronic states, 2 runs (80 to 85 atoms): 76 to 277 s each on 16 vCPUs (AMD EPYC).", "RPBE single point on a slab in our DFT code, with a search for lower electronic states, 2 runs (80 to 85 atoms): 56 to 408 s each on 16 vCPUs (AMD EPYC, Intel Xeon).", "rev-vdW-DF2 force constants of an adsorbate by finite differences in our DFT code (85 atoms): 2,736 s on 16 vCPUs (Intel Xeon)."]}